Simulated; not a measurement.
{"formula": "SrIrF6·2H2O", "space_group": "P2_1/c", "property": "electric field gradients and quadrupole couplings", "method": {"name": "r²SCAN", "program": "dft", "known_error": "These runs use the DFT code's usual PAW data, as the ground state did."}, "notes": ["The gradients are for atoms at rest. Vzz is the tensor's principal value of largest size. A coupling is the size of eQVzz/h, for the isotope's tabulated quadrupole moment Q (Stone, IAEA, INDC(NDS)-0833, 2021). A site's number counts its element's sites in the structure's order.", "Spin–orbit coupling is left out, which can move the gradients at and beside Ir. In our tests it moved some heavy elements' by next to nothing, and Bi's in Bi₂Se₃ by over half.", "The gradients are those of the magnetic state, whose order, uneven filling of the orbitals or slight distortion can give a site a gradient or an asymmetry that the structure's symmetry forbids. Where it makes a site's atoms differ, the largest is given. An NQR line leaves out the hyperfine field of that order, which would split it.", "Our tests had no ²H. Where water or a CH₃, NH₃ or NH₄ group turns, a measured coupling is an average, and can be far smaller.", "The gradient at Ir depends on how its open d shell is filled, which spin–orbit coupling, left out here, can change. In our tests on four salts of Fe with nearly degenerate d orbitals, the splittings were mostly 1.6 to 3 times too large.", "The remaining notes are on the crystal's structure and ground state.", "The magnetic orders were compared without spin–orbit coupling, which is strong on Ir, and can change which is lowest.", "r²SCAN can choose the wrong magnetic order, or give one to a crystal that really has none."], "caution": "Some of these results are doubtful; see the notes after them.", "structure": {"cell": {"a": 6.024, "b": 9.692, "c": 11.803, "beta": 110.34}, "sites": [["Sr", "4e", 0.2362, 0.178, 0.0521], ["Ir", "4e", 0.1349, 0.5387, 0.2286], ["O", "4e", 0.192, 0.5878, 0.5888], ["O", "4e", 0.4336, 0.7023, 0.0109], ["H", "4e", 0.2128, 0.601, 0.6741], ["H", "4e", 0.2974, 0.6538, 0.5704], ["H", "4e", 0.3227, 0.6502, 0.9438], ["H", "4e", 0.5311, 0.1444, 0.4183], ["F", "4e", 0.0111, 0.1637, 0.1912], ["F", "4e", -0.0145, 0.6318, 0.0785], ["F", "4e", 0.1591, 0.5716, 0.8089], ["F", "4e", 0.2897, 0.0504, 0.8825], ["F", "4e", 0.2876, 0.0889, 0.6553], ["F", "4e", 0.4232, 0.6544, 0.2613]], "relaxed_in": "r²SCAN", "starting_structure": "a measured one from the Crystallography Open Database"}, "values": {"sites": {"Sr": {"Vzz_1e21_V_per_m2": 3.18, "asymmetry": 0.33, "isotope": "87Sr", "quadrupole_coupling_size_MHz": 23.4, "highest_NQR_line_MHz": 3.87}, "Ir": {"Vzz_1e21_V_per_m2": -43.0, "asymmetry": 0.05, "Vzz_axis": "towards a neighbouring F", "isotope": "191Ir", "quadrupole_coupling_size_MHz": 849, "highest_NQR_line_MHz": 424}, "O1": {"Vzz_1e21_V_per_m2": -12.7, "asymmetry": 0.86, "isotope": "17O", "quadrupole_coupling_size_MHz": 7.88, "highest_NQR_line_MHz": 2.13}, "O2": {"Vzz_1e21_V_per_m2": -13.8, "asymmetry": 0.83, "isotope": "17O", "quadrupole_coupling_size_MHz": 8.55, "highest_NQR_line_MHz": 2.32}, "H1": {"Vzz_1e21_V_per_m2": 3.43, "asymmetry": 0.11, "isotope": "2H", "quadrupole_coupling_size_MHz": 0.237, "highest_NQR_line_MHz": 0.184}, "H2": {"Vzz_1e21_V_per_m2": 3.45, "asymmetry": 0.12, "isotope": "2H", "quadrupole_coupling_size_MHz": 0.239, "highest_NQR_line_MHz": 0.186}, "H3": {"Vzz_1e21_V_per_m2": 3.35, "asymmetry": 0.13, "isotope": "2H", "quadrupole_coupling_size_MHz": 0.231, "highest_NQR_line_MHz": 0.181}, "H4": {"Vzz_1e21_V_per_m2": 4.02, "asymmetry": 0.11, "isotope": "2H", "quadrupole_coupling_size_MHz": 0.278, "highest_NQR_line_MHz": 0.216}, "F1": {"Vzz_1e21_V_per_m2": 16.4, "asymmetry": 0.42}, "F2": {"Vzz_1e21_V_per_m2": 16.8, "asymmetry": 0.47}, "F3": {"Vzz_1e21_V_per_m2": 17.7, "asymmetry": 0.3}, "F4": {"Vzz_1e21_V_per_m2": 15.9, "asymmetry": 0.27}, "F5": {"Vzz_1e21_V_per_m2": 16.6, "asymmetry": 0.36}, "F6": {"Vzz_1e21_V_per_m2": 16.8, "asymmetry": 0.12}}}, "ground_state": {"method": "r²SCAN", "program": "dft", "energy_above_hull_meV_per_atom": 96, "magnetic_order": "ferromagnetic", "kind_of_order_is_decided_in_this_method": false}, "notes_on_the_results": {"notes": ["Among the atoms of Ir, Vzz lies along 2 different directions.", "By Löwdin's projections in the DFT code, Ir's d orbitals hold 6.71 electrons, and dxy + dx²−y² − (dxz + dyz)/2 − dz² is −0.69, with z along the axis of Vzz. These counts move charge from anions to cations, so they compare only between sites with like neighbours, and to about 0.03 electron. A positive imbalance makes Vzz more positive, but uneven p orbitals, which aren't counted, often outweigh it.", "The gradient at Ir is less sure than the known error says.", "Where the asymmetry is near 1, Vzz's sign and axis say little.", "The remaining notes are on the crystal's structure and ground state.", "Learned potentials relaxed some other structures of this formula and put them higher, and DFT didn't calculate them, so one may still be lower.", "The magnetic order is undecided, since the lowest states are too close to rank with confidence.", "Without a U, the gap in r²SCAN of a compound with moments on an open d shell can be several times too narrow.", "We don't give the band gap with spin–orbit coupling, which is in doubt."]}, "run_times": {"this_property": ["r²SCAN single point with electric field gradients (56 atoms, 72 k-points, spin-polarised): 84 s on 16 vCPUs (Intel Xeon).", "r²SCAN single point (56 atoms, 72 k-points, spin-polarised): 2.7 min on 16 vCPUs (AMD EPYC).", "Together these used 65 vCPU-minutes."]}}